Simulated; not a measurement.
{"series": "Crystals in Fm-3m with 2 Pd, 1 Y and 1 X in the primitive cell: Hall coefficients", "what_changes": "the element X, and at times its site or the structure's type", "about": "These values are gathered from the members' own records, and the series may have further members that aren't given here. A pair of members is compared in the methods that have both. The methods disagree on it if two put it in opposite orders, each by more than any stated margin, and it's otherwise too close to tell if one is within that margin. Signs are counted likewise. A percentage is null where the mean size is within the margin. Agreement between methods doesn't show that they're right.", "quantities": [{"quantity": "the mean weak-field Hall coefficient at 295 K, for equal mean free paths, in 1e-10 m³/C", "methods_and_checks": ["Plane-wave PAW DFT, on perfect crystals at zero pressure, some of which may really be disordered, or stable only at another pressure or temperature. The main method is r²SCAN. Every method takes the main one's 0 K lattice. The transport is semiclassical, and the scattering isn't calculated: all states are assumed to have equal paths. The mean is a third of the Hall tensor's trace, and is negative for electrons. Our Hall coefficients missed their lab check, which was fixed beforehand for equal paths. In 15 nonmagnetic compounds at room temperature, two of them silicides and none an aluminide, the main method's differed from the measured ones by a median 59%, with one sign wrong, and 5 of 14 elements' signs were wrong too. For equal times the compounds' differed by 57%, with no sign wrong. With the phonons' own scattering they differed by 39%, with no sign wrong, in the 14 that gave a value. Most of the measurements are of films or were read off figures, and three doubtful ones were left out. Other studies of three of our worst misses, which we looked for only afterwards, differ from those used by up to tenfold and lie nearer to ours, so these figures may overstate our errors up to twofold."], "members": [{"member": "YPd2In (Fm-3m)", "note": "In HSE06 the program warned of a possible lower state, with a gap or unpaired spins, though true metals can get that warning too. None was searched for. Its lattice has imaginary harmonic phonons at 295 K in PBEsol, of up to 0.87i meV. Whether the real crystal keeps this structure wasn't calculated. In PBEsol the program warned that its phonons hadn't converged with their meshes. The mean Hall coefficient's sign depends on the scattering: r²SCAN's for equal paths is the opposite of that for the phonons' own scattering in RPBE, and so may be wrong.", "r²SCAN": 0.93, "PBEsol": 0.948, "LAK": 0.952, "HSE06": 0.871, "r²SCAN with spin–orbit coupling": 0.926}, {"member": "YPd2Sn (Fm-3m)", "note": "Its lattice has imaginary harmonic phonons at 295 K in r²SCAN and PBEsol, of up to 1.7i meV. Whether the real crystal keeps this structure wasn't calculated. In r²SCAN the program warned that its phonons hadn't converged with their meshes.", "r²SCAN": 3.56, "PBEsol": 3.11, "LAK": 3.79, "HSE06": 3.58, "r²SCAN with spin–orbit coupling": 3.58}, {"member": "YPd2Pb (Fm-3m)", "note": "Its lattice has imaginary harmonic phonons at 295 K in r²SCAN, PBEsol and RPBE, of up to 2.6i meV. Whether the real crystal keeps this structure wasn't calculated. In r²SCAN and PBEsol the program warned that its phonons hadn't converged with their meshes.", "r²SCAN": 2.71, "PBEsol": 2.48, "LAK": 2.9, "HSE06": 2.89, "r²SCAN with spin–orbit coupling": 3.22}], "agreement": {"margin": 0.05, "all methods": {"on_each_member's_sign": {"agree": 3, "disagree": 0}, "on_each_pair's_order": {"agree": 3, "disagree": 0}}, "PBEsol against r²SCAN": {"on_each_member's_sign": {"agree": 3, "disagree": 0}, "on_each_pair's_order": {"agree": 3, "disagree": 0}, "mean_difference": -0.221, "mean_absolute_difference_as_percent_of_the_mean_size": 9.7, "mean_absolute_difference_in_changes_between_members_as_percent_of_their_mean_size": 17.8}, "LAK against r²SCAN": {"on_each_member's_sign": {"agree": 3, "disagree": 0}, "on_each_pair's_order": {"agree": 3, "disagree": 0}, "mean_difference": 0.147, "mean_absolute_difference_as_percent_of_the_mean_size": 6.1, "mean_absolute_difference_in_changes_between_members_as_percent_of_their_mean_size": 7.9}, "HSE06 against r²SCAN": {"on_each_member's_sign": {"agree": 3, "disagree": 0}, "on_each_pair's_order": {"agree": 3, "disagree": 0}, "mean_difference": 0.047, "mean_absolute_difference_as_percent_of_the_mean_size": 3.6, "mean_absolute_difference_in_changes_between_members_as_percent_of_their_mean_size": 9.1}, "r²SCAN with spin–orbit coupling against r²SCAN": {"on_each_member's_sign": {"agree": 3, "disagree": 0}, "on_each_pair's_order": {"agree": 3, "disagree": 0}, "mean_difference": 0.175, "mean_absolute_difference_as_percent_of_the_mean_size": 7.4, "mean_absolute_difference_in_changes_between_members_as_percent_of_their_mean_size": 19.5}}}, {"quantity": "the mean weak-field Hall coefficient at 295 K, for equal relaxation times, in 1e-10 m³/C", "methods_and_checks": ["Plane-wave PAW DFT, on perfect crystals at zero pressure, some of which may really be disordered, or stable only at another pressure or temperature. The main method is r²SCAN. Every method takes the main one's 0 K lattice. The transport is semiclassical, and the scattering isn't calculated: all states are assumed to have equal times. The mean is a third of the Hall tensor's trace, and is negative for electrons. Our Hall coefficients missed their lab check, which was fixed beforehand for equal paths. In 15 nonmagnetic compounds at room temperature, two of them silicides and none an aluminide, the main method's differed from the measured ones by a median 59%, with one sign wrong, and 5 of 14 elements' signs were wrong too. For equal times the compounds' differed by 57%, with no sign wrong. With the phonons' own scattering they differed by 39%, with no sign wrong, in the 14 that gave a value. Most of the measurements are of films or were read off figures, and three doubtful ones were left out. Other studies of three of our worst misses, which we looked for only afterwards, differ from those used by up to tenfold and lie nearer to ours, so these figures may overstate our errors up to twofold."], "members": [{"member": "YPd2In (Fm-3m)", "note": "In HSE06 the program warned of a possible lower state, with a gap or unpaired spins, though true metals can get that warning too. None was searched for. Its lattice has imaginary harmonic phonons at 295 K in PBEsol, of up to 0.87i meV. Whether the real crystal keeps this structure wasn't calculated. In PBEsol the program warned that its phonons hadn't converged with their meshes. The mean Hall coefficient's sign depends on the scattering: r²SCAN's for equal paths is the opposite of that for the phonons' own scattering in RPBE, and so may be wrong.", "r²SCAN": -0.001, "PBEsol": -0.027, "LAK": 0.041, "HSE06": -0.06, "r²SCAN with spin–orbit coupling": -0.018}, {"member": "YPd2Sn (Fm-3m)", "note": "Its lattice has imaginary harmonic phonons at 295 K in r²SCAN and PBEsol, of up to 1.7i meV. Whether the real crystal keeps this structure wasn't calculated. In r²SCAN the program warned that its phonons hadn't converged with their meshes.", "r²SCAN": 4.01, "PBEsol": 4.15, "LAK": 3.97, "HSE06": 3.46, "r²SCAN with spin–orbit coupling": 3.9}, {"member": "YPd2Pb (Fm-3m)", "note": "Its lattice has imaginary harmonic phonons at 295 K in r²SCAN, PBEsol and RPBE, of up to 2.6i meV. Whether the real crystal keeps this structure wasn't calculated. In r²SCAN and PBEsol the program warned that its phonons hadn't converged with their meshes.", "r²SCAN": 2.94, "PBEsol": 3.11, "LAK": 2.87, "HSE06": 2.74, "r²SCAN with spin–orbit coupling": 3.21}], "agreement": {"margin": 0.05, "all methods": {"on_each_member's_sign": {"agree": 2, "disagree": 0, "too_close_to_tell": 1}, "on_each_pair's_order": {"agree": 3, "disagree": 0}}, "PBEsol against r²SCAN": {"on_each_member's_sign": {"agree": 2, "disagree": 0, "too_close_to_tell": 1}, "on_each_pair's_order": {"agree": 3, "disagree": 0}, "mean_difference": 0.0947, "mean_absolute_difference_as_percent_of_the_mean_size": 4.8, "mean_absolute_difference_in_changes_between_members_as_percent_of_their_mean_size": 4.9}, "LAK against r²SCAN": {"on_each_member's_sign": {"agree": 2, "disagree": 0, "too_close_to_tell": 1}, "on_each_pair's_order": {"agree": 3, "disagree": 0}, "mean_difference": -0.0227, "mean_absolute_difference_as_percent_of_the_mean_size": 2.2, "mean_absolute_difference_in_changes_between_members_as_percent_of_their_mean_size": 2.8}, "HSE06 against r²SCAN": {"on_each_member's_sign": {"agree": 2, "disagree": 0, "too_close_to_tell": 1}, "on_each_pair's_order": {"agree": 3, "disagree": 0}, "mean_difference": -0.27, "mean_absolute_difference_as_percent_of_the_mean_size": 11.6, "mean_absolute_difference_in_changes_between_members_as_percent_of_their_mean_size": 12.2}, "r²SCAN with spin–orbit coupling against r²SCAN": {"on_each_member's_sign": {"agree": 2, "disagree": 0, "too_close_to_tell": 1}, "on_each_pair's_order": {"agree": 3, "disagree": 0}, "mean_difference": 0.0477, "mean_absolute_difference_as_percent_of_the_mean_size": 5.7, "mean_absolute_difference_in_changes_between_members_as_percent_of_their_mean_size": 9.5}}}, {"quantity": "the mean weak-field Hall coefficient at 295 K, for the phonons' own scattering, in 1e-10 m³/C", "methods_and_checks": ["Plane-wave PAW DFT, on perfect crystals at zero pressure, some of which may really be disordered, or stable only at another pressure or temperature. The main method is r²SCAN. The linearised Boltzmann equation was solved at 295 K, at each functional's own 0 K lattice and without spin–orbit coupling, with harmonic phonons and their couplings from density-functional perturbation theory. It leaves out thermal expansion, anharmonicity, defects and all other scattering. The mean is a third of the Hall tensor's trace, and is negative for electrons. Our Hall coefficients missed their lab check, which was fixed beforehand for equal paths. In 15 nonmagnetic compounds at room temperature, two of them silicides and none an aluminide, the main method's differed from the measured ones by a median 59%, with one sign wrong, and 5 of 14 elements' signs were wrong too. For equal times the compounds' differed by 57%, with no sign wrong. With the phonons' own scattering they differed by 39%, with no sign wrong, in the 14 that gave a value. Most of the measurements are of films or were read off figures, and three doubtful ones were left out. Other studies of three of our worst misses, which we looked for only afterwards, differ from those used by up to tenfold and lie nearer to ours, so these figures may overstate our errors up to twofold."], "members": [{"member": "YPd2In (Fm-3m)", "note": "In HSE06 the program warned of a possible lower state, with a gap or unpaired spins, though true metals can get that warning too. None was searched for. Its lattice has imaginary harmonic phonons at 295 K in PBEsol, of up to 0.87i meV. Whether the real crystal keeps this structure wasn't calculated. In PBEsol the program warned that its phonons hadn't converged with their meshes. In r²SCAN and RPBE the program puts the Hall tensor's numerical error at over 5%. With the phonons' scattering, the methods disagree on the mean Hall coefficient's sign. In r²SCAN the program warned that its phonons hadn't converged with their meshes. There's no value in PBEsol.", "r²SCAN": 0.173, "RPBE": -0.088}, {"member": "YPd2Sn (Fm-3m)", "note": "Its lattice has imaginary harmonic phonons at 295 K in r²SCAN and PBEsol, of up to 1.7i meV. Whether the real crystal keeps this structure wasn't calculated. In r²SCAN the program warned that its phonons hadn't converged with their meshes. There's no value in r²SCAN and PBEsol.", "RPBE": 6.72}, {"member": "YPd2Pb (Fm-3m)", "note": "Its lattice has imaginary harmonic phonons at 295 K in r²SCAN, PBEsol and RPBE, of up to 2.6i meV. Whether the real crystal keeps this structure wasn't calculated. In r²SCAN and PBEsol the program warned that its phonons hadn't converged with their meshes. There's no value in r²SCAN, PBEsol and RPBE."}]}, {"quantity": "the transverse magnetoresistance at 295 K, in 10 T and for a path of 10 nm, in %", "methods_and_checks": ["Plane-wave PAW DFT, on perfect crystals at zero pressure, some of which may really be disordered, or stable only at another pressure or temperature. The main method is r²SCAN. Every method takes the main one's 0 K lattice. The transport is semiclassical, and the scattering isn't calculated: all states are assumed to have equal paths. It's a mean over three axes at right angles, and has no lab check."], "members": [{"member": "YPd2In (Fm-3m)", "note": "In HSE06 the program warned of a possible lower state, with a gap or unpaired spins, though true metals can get that warning too. None was searched for. Its lattice has imaginary harmonic phonons at 295 K in PBEsol, of up to 0.87i meV. Whether the real crystal keeps this structure wasn't calculated. In PBEsol the program warned that its phonons hadn't converged with their meshes.", "r²SCAN": 1.2, "PBEsol": 1.3, "LAK": 1.2, "HSE06": 1.2, "r²SCAN with spin–orbit coupling": 1.2}, {"member": "YPd2Sn (Fm-3m)", "note": "Its lattice has imaginary harmonic phonons at 295 K in r²SCAN and PBEsol, of up to 1.7i meV. Whether the real crystal keeps this structure wasn't calculated. In r²SCAN the program warned that its phonons hadn't converged with their meshes.", "r²SCAN": 1.4, "PBEsol": 1.6, "LAK": 1.2, "HSE06": 1.3, "r²SCAN with spin–orbit coupling": 1.3}, {"member": "YPd2Pb (Fm-3m)", "note": "Its lattice has imaginary harmonic phonons at 295 K in r²SCAN, PBEsol and RPBE, of up to 2.6i meV. Whether the real crystal keeps this structure wasn't calculated. In r²SCAN and PBEsol the program warned that its phonons hadn't converged with their meshes.", "r²SCAN": 2.0, "PBEsol": 2.1, "LAK": 1.7, "HSE06": 1.7, "r²SCAN with spin–orbit coupling": 1.4}], "agreement": {"margin": 0.01, "all methods": {"on_each_member's_sign": {"agree": 3, "disagree": 0}, "on_each_pair's_order": {"agree": 2, "disagree": 0, "too_close_to_tell": 1}}, "PBEsol against r²SCAN": {"on_each_member's_sign": {"agree": 3, "disagree": 0}, "on_each_pair's_order": {"agree": 3, "disagree": 0}, "mean_difference": 0.133, "mean_absolute_difference_as_percent_of_the_mean_size": 8.7, "mean_absolute_difference_in_changes_between_members_as_percent_of_their_mean_size": 12.5}, "LAK against r²SCAN": {"on_each_member's_sign": {"agree": 3, "disagree": 0}, "on_each_pair's_order": {"agree": 2, "disagree": 0, "too_close_to_tell": 1}, "mean_difference": -0.167, "mean_absolute_difference_as_percent_of_the_mean_size": 10.9, "mean_absolute_difference_in_changes_between_members_as_percent_of_their_mean_size": 37.5}, "HSE06 against r²SCAN": {"on_each_member's_sign": {"agree": 3, "disagree": 0}, "on_each_pair's_order": {"agree": 3, "disagree": 0}, "mean_difference": -0.133, "mean_absolute_difference_as_percent_of_the_mean_size": 8.7, "mean_absolute_difference_in_changes_between_members_as_percent_of_their_mean_size": 37.5}, "r²SCAN with spin–orbit coupling against r²SCAN": {"on_each_member's_sign": {"agree": 3, "disagree": 0}, "on_each_pair's_order": {"agree": 3, "disagree": 0}, "mean_difference": -0.233, "mean_absolute_difference_as_percent_of_the_mean_size": 15.2, "mean_absolute_difference_in_changes_between_members_as_percent_of_their_mean_size": 75.0}}}]}